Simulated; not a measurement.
{"material": "amorphous Sn₄₂Ga₃₈Zn₂₀ oxide", "family": "amorphous oxide semiconductors", "design": {"base": "Sn", "second": "Ga", "second_percent": 38, "third": "Zn", "third_percent": 20, "fourth": null, "fourth_percent": 0}, "nominal_atomic_percent": {"Ga": 14.56, "O": 61.69, "Sn": 16.09, "Zn": 7.66}, "method": "One cell of this glass, which learned potentials quenched from the melt and DFT then relaxed. One cell's values scatter about the glass's. Springs kept the hot anions from pairing. So fast a quench leaves more disorder than a real glass has, and the composition may really crystallise or unmix. VASP then calculated the cells in r²SCAN+rVV10 at one k-point, without spin. A cell counts as relaxed if no force is over 0.15 eV/Å. A learned potential proposes how the ions follow a strain or a field, and directions in which it slides are pinned. That can leave one cell's modulus a fifth too high. The moduli are Voigt's averages, an upper bound. Neighbours are counted within 1.32 times the cation's usual distance to its three nearest anions, and their means are over the cations. The mean bond length averages each kind of bond's median. The formation energy is from the elements' crystals and molecules, whose runs had their own cutoff and k-meshes, with no correction. The electrons' responses are plain r²SCAN's. ε∞ is from our DFT code, by perturbation theory on a 3×3×3 mesh, with the cells as VASP had relaxed them. The ions' part of κ is VASP's, with Born charges from a finite field at one k-point. The spectrum is VASP's, of independent electrons on a 3×3×3 mesh, with the empty bands raised by HSE06's shift. Tauc's line is fitted where α is 30,000 to 200,000 per cm, and no gap is given where it ends well below the cells' lowest transitions. The index is at 633 nm, from our DFT code's ε∞, with that spectrum's dispersion.", "check_against_measurements": {"summary": "Against measurements on dense films and bulk glasses of oxides and oxynitrides, this method's mean error, and its root-mean-square error in a change, were: density 1% low and 5% (45 cases); Young's modulus 18% low and 21% (29 cases); index 1% high and 3% (34 cases); dielectric constant κ 3% low and 37% (76 cases); Tauc gap 13% low and 23% (31 cases, and 1 with no value). Over amorphous materials of all sorts, they were 1% high and 2% for 50 bond lengths, and 1% high and 13% for 53 coordination numbers. No formation energy or thermal conductivity was compared. Those cases had ε∞ from VASP's finite field at one k-point, so the index and κ with our DFT code's ε∞ haven't been compared with measurements.", "properties": {"density": {"bar": "met", "least_change_taken_as_resolved": "12%"}, "Young's modulus": {"bar": "missed, with an error in a change of 21% (23% among films), against a bar of 11% and 64% for predicting no change", "least_change_taken_as_resolved": "26%"}, "refractive index": {"bar": "missed, with an error in a change of 4.1% among films, against a bar of 3.5% and 19% for predicting no change", "least_change_taken_as_resolved": "7%"}, "dielectric constant κ": {"bar": "missed, with an error in a change of 37% (45% among films), against a bar of 15% and 90% for predicting no change", "least_change_taken_as_resolved": "57%"}, "mean bond length": {"bar": "missed, with an error in a change of 2.7% among films, against a bar of 2% and 22% for predicting no change", "least_change_taken_as_resolved": "4%"}, "mean coordination number": {"bar": "missed, with an error in a change of 13% (15% among films), against a bar of 10% and 69% for predicting no change", "least_change_taken_as_resolved": "17%"}}}, "atoms_in_the_cell": {"Ga": 14, "O": 61, "Sn": 16, "Zn": 8}, "density_g_per_cm3": 6.21, "youngs_modulus_gpa": 137.387, "mean_coordination": 5.316, "mean_bond_length_angstrom": 2.003, "formation_energy_ev_per_atom": -1.825, "static_dielectric_constant": 14.408, "refractive_index": 2.082, "bulk_modulus_gpa": 125.896, "shear_modulus_gpa": 52.115, "electronic_dielectric_constant": 4.158, "hse06_gap_between_levels_at_gamma_ev": 2.54, "failures": [], "structure_from_the_learned_potential": {"cubic_cell_side_angstrom": 10.549, "positions_angstrom": {"Ga": [[1.419, 3.912, 1.476], [2.763, 6.595, 2.743], [10.361, 8.862, 6.783], [0.566, 0.357, 0.922], [5.771, 9.868, 9.556], [10.144, 5.314, 2.991], [9.208, 5.611, 10.469], [7.27, 4.231, 5.04], [8.057, 1.277, 0.397], [5.138, 1.908, 8.433], [4.72, 4.885, 7.289], [2.972, 9.484, 4.564], [4.459, 4.26, 3.244], [7.84, 8.593, 5.342]], "O": [[6.034, 5.509, 5.999], [1.794, 5.956, 9.085], [8.721, 5.299, 4.33], [9.701, 7.354, 10.073], [0.057, 3.521, 2.688], [9.78, 7.198, 2.737], [3.81, 0.118, 2.004], [8.533, 2.016, 7.813], [1.845, 8.522, 9.049], [4.267, 9.408, 8.574], [6.572, 0.073, 2.701], [3.425, 6.241, 6.036], [7.454, 10.367, 5.238], [5.362, 5.006, 0.621], [7.892, 2.183, 2.022], [6.057, 8.246, 6.308], [7.365, 10.219, 10.511], [6.691, 8.154, 9.091], [6.899, 2.393, 4.958], [4.044, 3.772, 4.999], [3.062, 4.056, 7.442], [5.883, 3.511, 7.924], [0.472, 5.528, 1.027], [9.726, 8.975, 5.009], [2.404, 3.399, 10.54], [8.599, 7.336, 6.571], [0.704, 7.266, 6.823], [1.552, 1.715, 1.851], [8.421, 5.028, 1.479], [1.107, 2.078, 8.446], [1.747, 2.577, 5.061], [6.192, 0.477, 7.867], [1.977, 7.945, 3.725], [9.534, 1.773, 4.816], [3.072, 8.948, 6.413], [2.217, 0.314, 10.3], [9.807, 0.943, 10.317], [0.765, 5.576, 4.522], [0.905, 10.408, 7.151], [2.624, 4.698, 2.679], [4.51, 8.653, 3.77], [6.943, 7.411, 1.296], [1.443, 10.405, 4.034], [4.605, 6.396, 8.476], [9.844, 4.268, 9.338], [4.233, 0.379, 5.006], [4.955, 8.694, 0.477], [7.494, 5.66, 9.288], [9.198, 9.677, 8.03], [4.944, 1.269, 10.132], [0.617, 4.516, 6.871], [4.742, 2.701, 2.148], [4.471, 6.169, 3.331], [7.345, 2.856, 10.212], [0.879, 9.082, 1.241], [8.347, 4.535, 6.679], [3.598, 1.399, 7.557], [6.93, 7.748, 3.913], [2.804, 7.249, 1.027], [6.387, 4.472, 3.305], [9.832, 0.199, 2.561]], "Sn": [[2.56, 10.4, 8.317], [6.766, 3.814, 1.42], [0.205, 8.879, 3.263], [8.051, 1.06, 3.732], [9.868, 5.816, 6.045], [5.141, 7.067, 4.965], [1.378, 4.005, 8.718], [7.946, 3.815, 8.494], [10.09, 0.943, 8.261], [5.77, 6.73, 10.259], [2.174, 4.496, 5.525], [3.424, 1.709, 0.802], [5.915, 8.821, 2.29], [1.097, 7.271, 10.536], [2.668, 7.275, 7.651], [0.594, 1.72, 3.716]], "Zn": [[7.866, 6.502, 2.752], [5.022, 9.88, 6.661], [8.473, 8.792, 9.645], [3.082, 9.234, 0.923], [6.982, 6.912, 7.58], [7.35, 1.25, 6.512], [4.951, 1.021, 3.336], [3.453, 1.965, 5.722]]}}, "structure_relaxed_by_dft": {"cubic_cell_side_angstrom": 10.537, "positions_angstrom": {"Ga": [[1.413, 3.891, 1.473], [2.738, 6.579, 2.745], [10.344, 8.843, 6.776], [0.565, 0.363, 0.911], [5.757, 9.846, 9.544], [10.128, 5.314, 2.975], [9.193, 5.607, 10.46], [7.261, 4.235, 5.039], [8.045, 1.263, 0.412], [5.143, 1.912, 8.439], [4.715, 4.875, 7.261], [2.969, 9.49, 4.547], [4.465, 4.265, 3.237], [7.823, 8.583, 5.346]], "O": [[6.04, 5.524, 5.989], [1.801, 5.95, 9.066], [8.72, 5.297, 4.329], [9.692, 7.346, 10.043], [0.042, 3.51, 2.693], [9.754, 7.2, 2.716], [3.792, 0.132, 2.022], [8.521, 2.02, 7.794], [1.799, 8.522, 9.021], [4.237, 9.379, 8.565], [6.582, 0.072, 2.693], [3.426, 6.23, 6.029], [7.446, 10.362, 5.237], [5.349, 4.998, 0.627], [7.888, 2.186, 2.033], [6.043, 8.247, 6.304], [7.353, 10.184, 10.528], [6.673, 8.137, 9.075], [6.885, 2.394, 4.942], [4.067, 3.782, 5.006], [3.057, 4.035, 7.427], [5.889, 3.507, 7.902], [0.477, 5.522, 1.03], [9.713, 8.956, 4.994], [2.413, 3.392, 10.517], [8.597, 7.327, 6.578], [0.71, 7.245, 6.812], [1.548, 1.728, 1.844], [8.415, 5.009, 1.483], [1.108, 2.061, 8.446], [1.78, 2.575, 5.028], [6.188, 0.464, 7.882], [1.964, 7.944, 3.718], [9.533, 1.764, 4.836], [3.063, 8.934, 6.391], [2.222, 0.31, 10.296], [9.79, 0.944, 10.293], [0.777, 5.581, 4.506], [0.901, 10.398, 7.127], [2.621, 4.669, 2.686], [4.503, 8.653, 3.748], [6.943, 7.389, 1.281], [1.432, 10.404, 4.021], [4.595, 6.383, 8.464], [9.841, 4.254, 9.328], [4.242, 0.386, 5.01], [4.936, 8.682, 0.485], [7.482, 5.649, 9.29], [9.176, 9.664, 8.019], [4.943, 1.253, 10.135], [0.616, 4.492, 6.851], [4.761, 2.704, 2.141], [4.458, 6.173, 3.326], [7.327, 2.842, 10.196], [0.875, 9.068, 1.235], [8.342, 4.534, 6.676], [3.6, 1.398, 7.56], [6.919, 7.738, 3.909], [2.801, 7.227, 1.02], [6.393, 4.495, 3.299], [9.801, 0.197, 2.55]], "Sn": [[2.543, 10.399, 8.311], [6.756, 3.802, 1.421], [0.196, 8.874, 3.248], [8.051, 1.061, 3.737], [9.864, 5.808, 6.036], [5.125, 7.078, 4.958], [1.382, 3.995, 8.7], [7.943, 3.812, 8.489], [10.069, 0.94, 8.238], [5.75, 6.719, 10.244], [2.177, 4.493, 5.503], [3.425, 1.712, 0.808], [5.925, 8.81, 2.278], [1.098, 7.264, 10.512], [2.674, 7.277, 7.643], [0.593, 1.725, 3.714]], "Zn": [[7.838, 6.475, 2.759], [5.011, 9.878, 6.657], [8.456, 8.775, 9.639], [3.067, 9.22, 0.954], [6.964, 6.89, 7.565], [7.323, 1.253, 6.509], [4.966, 1.026, 3.341], [3.487, 1.983, 5.728]]}}, "run_times": ["r²SCAN response to a field in our DFT code, 4 runs (97 to 104 atoms): 25 to 30 s each on one H100."]}